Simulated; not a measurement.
{"formula": "Sn3TeSe3", "space_group": "P2_1/m", "property": "Mössbauer parameters", "of": {"nucleus": "119Sn"}, "method": {"name": "r²SCAN+rVV10", "program": "dft", "known_error": "In our tests its isomer shifts missed 27 measured ones by 0.12 mm/s on average, and its splittings were typically a quarter off, and too large for tin(II)."}, "notes": ["The parameters are for atoms at rest. Velocities are for the γ ray of 23.87 keV. The splitting has the sign of eQVzz, for the excited level's tabulated quadrupole moment Q of −132 mb (Stone, IAEA, INDC(NDS)-0833, 2021). A site's number counts its element's sites in the structure's order.", "The isomer shift is against CaSnO₃ or SnO₂, from the density at the nucleus by a straight line that is fitted to the measured shifts of 27 sites. How well it ranks similar crystals hasn't been tested.", "Spin–orbit coupling is left out, which can move the gradients at and beside Sn and Te. In our tests it moved some heavy elements' by next to nothing, and Bi's in Bi₂Se₃ by over half.", "Where the asymmetry is near 1, the signs and Vzz's axis say little."], "structure": {"cell": {"a": 8.839, "b": 4.035, "c": 11.575, "beta": 91.52}, "sites": [["Sn", "2e", 0.1183, 0.25, 0.1473], ["Sn", "2e", 0.6355, 0.25, 0.6166], ["Sn", "2e", 0.6616, 0.25, 0.1449], ["Te", "2e", 0.6238, 0.25, 0.8744], ["Se", "2e", 0.1241, 0.25, 0.8574], ["Se", "2e", 0.1546, 0.25, 0.3861], ["Se", "2e", 0.5966, 0.25, 0.3827]], "relaxed_in": "r²SCAN+rVV10", "starting_structure": "a calculated one from the Alexandria database"}, "values": {"sites": {"Sn1": {"isomer_shift_mm_per_s": 3.29, "quadrupole_splitting_mm_per_s": 0.21, "Vzz_1e21_V_per_m2": -2.26, "asymmetry": 0.83, "Vzz_axis": "at 27° to its shortest bond (to Se)"}, "Sn2": {"isomer_shift_mm_per_s": 2.12, "quadrupole_splitting_mm_per_s": -0.1, "Vzz_1e21_V_per_m2": 1.13, "asymmetry": 0.5, "Vzz_axis": "at 69° to its shortest bond (to Se)"}, "Sn3": {"isomer_shift_mm_per_s": 3.15, "quadrupole_splitting_mm_per_s": -0.39, "Vzz_1e21_V_per_m2": 4.69, "asymmetry": 0.02, "Vzz_axis": "at 86° to its shortest bond (to Se)"}}, "mean_isomer_shift_mm_per_s": 2.85}, "ground_state": {"method": "r²SCAN+rVV10", "program": "dft", "energy_above_hull_meV_per_atom": 78, "magnetic_order": "none"}, "notes_on_the_results": {"notes": ["By Löwdin's projections, Sn1's valence shell holds 1.80 s and 1.90 p electrons, of which the p orbital along the axis of Vzz holds 0.64 electrons, and the two across it 0.63 each on average; Sn2's valence shell holds 1.47 s and 2.01 p electrons, of which the p orbital along the axis of Vzz holds 0.67 electrons, and the two across it 0.67 each on average; Sn3's valence shell holds 1.75 s and 1.95 p electrons, of which the p orbital along the axis of Vzz holds 0.63 electrons, and the two across it 0.66 each on average. These counts move charge from anions to cations, so they compare only between sites with like neighbours, and to about 0.03 electron. In our tests an imbalance of under 0.2 electron followed the gradient poorly. In a few test crystals an s electron was worth about +3.6 mm/s of shift, and a p electron −0.4."]}, "run_times": {"this_property": ["r²SCAN+rVV10 single point with electric field gradients, 2 runs (14 atoms): 23 s (216 k-points) and 35 s (440 k-points) on 16 vCPUs (AMD EPYC).", "r²SCAN+rVV10 single point (14 atoms, 216 k-points): 30 s on 16 vCPUs (AMD EPYC).", "Together these used 23 vCPU-minutes."]}}